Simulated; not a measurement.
{"series": "Wet etching by HF, with 3 further water molecules: Si–NHSiH₃, with NH₂ or F on the centre", "what_changes": "the number of F groups on the centre", "about": "These values are gathered from the members' own records, and the series may have further members that aren't given here. A pair of members is compared in the methods that have both. The methods disagree on it if two put it in opposite orders, each by more than any stated margin, and it's otherwise too close to tell if one is within that margin. Signs are counted likewise. A percentage is null where the mean size is within the margin. Agreement between methods doesn't show that they're right.", "quantities": [{"quantity": "the free-energy barrier at 25 °C, in kJ/mol, as the largest rise from the separate reactants, their complex or an intermediate", "methods_and_checks": ["Each cluster is a free molecule, whose name gives the bond that breaks after a dash, or as atoms 1 and 2 of its SMILES, and one step's rate isn't a film's etch rate. The functionals' values are def2-TZVPD single points by PySCF 2.15.1, in SMD water unless another continuum is named, on B3LYP-D4's structures, which a learned potential proposed, and with B3LYP-D4's vibrations. Any CCSD(T) is Psi4 1.11's DLPNO, with MP2's correction to the basis limit and ωB97M-V's solvation. The separate reactants are the cluster alone, and the etchant with its waters, each at 1 mol/L but for water, which is pure. Every method's barrier is along the path whose top is the lowest found by ωB97M-V, though it may start from a minimum beside that path, and every method's highest free energy is on that same path, which needn't be the lowest by the other methods. These calculations missed their check against measurements. ωB97M-V's barriers are 13 kJ/mol (17%) off on average for molecules in water, and order 49 of 53 clearly different pairs rightly, but its differences are about as far off as the measured ones are large. Against films' etch rates it's 27 kJ/mol (30%) off for Si, Ge and their compounds, and 44 (54%) too low for metals' oxides. It orders only 24 of 35 clear pairs of films rightly, and wrongly makes nitride faster than silica in dilute HF, and Ge slower than Si in H₂O₂."]}, {"quantity": "the path's highest free energy above the separate reactants at 25 °C, in kJ/mol", "methods_and_checks": ["Each cluster is a free molecule, whose name gives the bond that breaks after a dash, or as atoms 1 and 2 of its SMILES, and one step's rate isn't a film's etch rate. The functionals' values are def2-TZVPD single points by PySCF 2.15.1, in SMD water unless another continuum is named, on B3LYP-D4's structures, which a learned potential proposed, and with B3LYP-D4's vibrations. Any CCSD(T) is Psi4 1.11's DLPNO, with MP2's correction to the basis limit and ωB97M-V's solvation. The separate reactants are the cluster alone, and the etchant with its waters, each at 1 mol/L but for water, which is pure. Every method's barrier is along the path whose top is the lowest found by ωB97M-V, though it may start from a minimum beside that path, and every method's highest free energy is on that same path, which needn't be the lowest by the other methods. These calculations missed their check against measurements. ωB97M-V's barriers are 13 kJ/mol (17%) off on average for molecules in water, and order 49 of 53 clearly different pairs rightly, but its differences are about as far off as the measured ones are large. Against films' etch rates it's 27 kJ/mol (30%) off for Si, Ge and their compounds, and 44 (54%) too low for metals' oxides. It orders only 24 of 35 clear pairs of films rightly, and wrongly makes nitride faster than silica in dilute HF, and Ge slower than Si in H₂O₂."], "members": [{"member": "Si(NH₂)₃–NHSiH₃", "ωB97M-V": 12.2, "PBE0-D3(BJ)": 12.6, "r²SCAN-D4": 5.3, "LC-ωPBE-D3(BJ)": 8.5, "CCSD(T)": 17.4, "ωB97M-V in C-PCM": 23.1}, {"member": "Si(NH₂)₂F–NHSiH₃", "ωB97M-V": 25.1, "PBE0-D3(BJ)": 26.7, "r²SCAN-D4": 20.7, "LC-ωPBE-D3(BJ)": 24.3, "CCSD(T)": 32.2, "ωB97M-V in C-PCM": 33.4}, {"member": "Si(NH₂)F₂–NHSiH₃", "ωB97M-V": 38.6, "PBE0-D3(BJ)": 39.8, "r²SCAN-D4": 31.0, "LC-ωPBE-D3(BJ)": 42.0, "CCSD(T)": 47.7, "ωB97M-V in C-PCM": 42.8}, {"member": "SiF₃–NHSiH₃", "ωB97M-V": 33.0, "PBE0-D3(BJ)": 34.3, "r²SCAN-D4": 27.2, "LC-ωPBE-D3(BJ)": 34.9, "CCSD(T)": 41.8, "ωB97M-V in C-PCM": 37.8}], "agreement": {"margin": 4.0, "all methods": {"on_each_member's_sign": {"agree": 4, "disagree": 0}, "on_each_pair's_order": {"agree": 5, "disagree": 0, "too_close_to_tell": 1}}, "PBE0-D3(BJ) against ωB97M-V": {"on_each_member's_sign": {"agree": 4, "disagree": 0}, "on_each_pair's_order": {"agree": 6, "disagree": 0}, "mean_difference": 1.12, "mean_absolute_difference_as_percent_of_the_mean_size": 4.1, "mean_absolute_difference_in_changes_between_members_as_percent_of_their_mean_size": 4.2}, "r²SCAN-D4 against ωB97M-V": {"on_each_member's_sign": {"agree": 4, "disagree": 0}, "on_each_pair's_order": {"agree": 5, "disagree": 0, "too_close_to_tell": 1}, "mean_difference": -6.18, "mean_absolute_difference_as_percent_of_the_mean_size": 22.7, "mean_absolute_difference_in_changes_between_members_as_percent_of_their_mean_size": 12.3}, "LC-ωPBE-D3(BJ) against ωB97M-V": {"on_each_member's_sign": {"agree": 4, "disagree": 0}, "on_each_pair's_order": {"agree": 6, "disagree": 0}, "mean_difference": 0.2, "mean_absolute_difference_as_percent_of_the_mean_size": 9.0, "mean_absolute_difference_in_changes_between_members_as_percent_of_their_mean_size": 27.6}, "CCSD(T) against ωB97M-V": {"on_each_member's_sign": {"agree": 4, "disagree": 0}, "on_each_pair's_order": {"agree": 6, "disagree": 0}, "mean_difference": 7.55, "mean_absolute_difference_as_percent_of_the_mean_size": 27.7, "mean_absolute_difference_in_changes_between_members_as_percent_of_their_mean_size": 15.4}, "ωB97M-V in C-PCM against ωB97M-V": {"on_each_member's_sign": {"agree": 4, "disagree": 0}, "on_each_pair's_order": {"agree": 6, "disagree": 0}, "mean_difference": 7.05, "mean_absolute_difference_as_percent_of_the_mean_size": 25.9, "mean_absolute_difference_in_changes_between_members_as_percent_of_their_mean_size": 27.1}}}, {"quantity": "the free energy of the whole reaction with the neutral reagent, between separate molecules with no explicit water at 25 °C, in kJ/mol", "methods_and_checks": ["Each cluster is a free molecule, whose name gives the bond that breaks after a dash, or as atoms 1 and 2 of its SMILES, and one step's rate isn't a film's etch rate. The functionals' values are def2-TZVPD single points by PySCF 2.15.1, in SMD water unless another continuum is named, on B3LYP-D4's structures, which a learned potential proposed, and with B3LYP-D4's vibrations. Any CCSD(T) is Psi4 1.11's DLPNO, with MP2's correction to the basis limit and ωB97M-V's solvation. The separate reactants are the cluster alone, and the etchant with its waters, each at 1 mol/L but for water, which is pure.", "Against eight measured equilibria, ωB97M-V's net reactions are 28 kJ/mol (109%) too favourable for the four in which HF replaces a borate's OH, and 6 (47%) off on average for the rest.", "Against the NBS tables (Wagman et al., J. Phys. Chem. Ref. Data 11, Suppl. 2, 1982), ωB97M-V in SMD hydrates a lone HF 14 kJ/mol (43%) too weakly, and a water 4 kJ/mol (16%) too strongly, which by itself makes the side with HF too high."], "members": [{"member": "Si(NH₂)₃–NHSiH₃", "ωB97M-V": -86.1, "PBE0-D3(BJ)": -81.1, "r²SCAN-D4": -89.2, "LC-ωPBE-D3(BJ)": -81.9, "CCSD(T)": -83.0, "ωB97M-V in C-PCM": -86.6}, {"member": "Si(NH₂)₂F–NHSiH₃", "ωB97M-V": -77.1, "PBE0-D3(BJ)": -72.6, "r²SCAN-D4": -81.5, "LC-ωPBE-D3(BJ)": -72.2, "CCSD(T)": -76.4, "ωB97M-V in C-PCM": -78.3}, {"member": "Si(NH₂)F₂–NHSiH₃", "ωB97M-V": -58.0, "PBE0-D3(BJ)": -54.3, "r²SCAN-D4": -63.6, "LC-ωPBE-D3(BJ)": -52.3, "CCSD(T)": -59.2, "ωB97M-V in C-PCM": -59.7}, {"member": "SiF₃–NHSiH₃", "ωB97M-V": -42.2, "PBE0-D3(BJ)": -39.2, "r²SCAN-D4": -49.1, "LC-ωPBE-D3(BJ)": -36.0, "CCSD(T)": -45.0, "ωB97M-V in C-PCM": -45.2}], "agreement": {"margin": 4.0, "all methods": {"on_each_member's_sign": {"agree": 4, "disagree": 0}, "on_each_pair's_order": {"agree": 6, "disagree": 0}}, "PBE0-D3(BJ) against ωB97M-V": {"on_each_member's_sign": {"agree": 4, "disagree": 0}, "on_each_pair's_order": {"agree": 6, "disagree": 0}, "mean_difference": 4.05, "mean_absolute_difference_as_percent_of_the_mean_size": 6.2, "mean_absolute_difference_in_changes_between_members_as_percent_of_their_mean_size": 4.5}, "r²SCAN-D4 against ωB97M-V": {"on_each_member's_sign": {"agree": 4, "disagree": 0}, "on_each_pair's_order": {"agree": 6, "disagree": 0}, "mean_difference": -5.0, "mean_absolute_difference_as_percent_of_the_mean_size": 7.6, "mean_absolute_difference_in_changes_between_members_as_percent_of_their_mean_size": 8.4}, "LC-ωPBE-D3(BJ) against ωB97M-V": {"on_each_member's_sign": {"agree": 4, "disagree": 0}, "on_each_pair's_order": {"agree": 6, "disagree": 0}, "mean_difference": 5.25, "mean_absolute_difference_as_percent_of_the_mean_size": 8.0, "mean_absolute_difference_in_changes_between_members_as_percent_of_their_mean_size": 4.5}, "CCSD(T) against ωB97M-V": {"on_each_member's_sign": {"agree": 4, "disagree": 0}, "on_each_pair's_order": {"agree": 6, "disagree": 0}, "mean_difference": -0.05, "mean_absolute_difference_as_percent_of_the_mean_size": 3.0, "mean_absolute_difference_in_changes_between_members_as_percent_of_their_mean_size": 13.0}, "ωB97M-V in C-PCM against ωB97M-V": {"on_each_member's_sign": {"agree": 4, "disagree": 0}, "on_each_pair's_order": {"agree": 6, "disagree": 0}, "mean_difference": -1.6, "mean_absolute_difference_as_percent_of_the_mean_size": 2.4, "mean_absolute_difference_in_changes_between_members_as_percent_of_their_mean_size": 5.3}}}]}